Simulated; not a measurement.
{"formula": "Ca3NbO6", "space_group": "R-3", "property": "phonon spectrum", "method": {"name": "harmonic phonons by finite displacements in r²SCAN", "program": "Our DFT code for the forces and phonopy 4.13 for the interpolation, with our own scripts for the force constants and sums", "known_error": "In our tests of r²SCAN, 11 of 136 crystals with a measured structure had an imaginary mode, and in 7 crystals whose lowest mode was at 20i to 73i cm⁻¹, VASP's lay within 9 cm⁻¹ of it."}, "notes": ["The force constants are from frozen waves at 4 distinct wavevectors, on a superlattice that is at least 13 Å across.", "The electrons are smeared by 0.15 eV, which weakens any anomaly that comes from the Fermi surface.", "The zone's boundary is listed only where a wave doubles the cell.", "The k-points can move a metal's low modes far: in our tests a denser mesh raised one by half in one metal, and made a large imaginary one real in another.", "The spectrum is that of this magnetic state, and weak moments that the real metal lacks could hide an instability.", "The dispersion's lines are in the reciprocal axes of the conventional cell, and run from Γ up to the wave that doubles the primitive cell. A point with * is interpolated, which is least sure for the lowest branches, and can make a real mode imaginary.", "A negative frequency is an imaginary one.", "Wavevectors q are in the reciprocal axes of the conventional cell.", "The remaining notes are on the crystal's structure and ground state.", "Without a U, r²SCAN can turn an insulating oxide or halide with moments into a metal.", "r²SCAN can give a metal moments that are too large, or that the real one lacks, and can choose the wrong order."], "caution": "Some of these results are doubtful; see the notes after them.", "structure": {"cell": {"a": 9.479, "c": 11.047}, "sites": [["Ca", "18f", 0.0399, 0.2688, 0.2055], ["Nb", "3a", 0, 0, 0], ["Nb", "3b", 0, 0, 0.5], ["O", "18f", 0.026, 0.1791, 0.8918], ["O", "18f", 0.0282, 0.1907, 0.4038]], "relaxed_in": "r²SCAN", "starting_structure": "a calculated one from the Alexandria database"}, "values": {"has_imaginary_modes": true, "most_imaginary_frequency_cm-1": -115, "most_imaginary_at": "q = (0, 1/2, 1)", "highest_frequency_cm-1": 721, "optical_frequencies_at_gamma_cm-1": [-52, -52, 22, 47, 47, 77, 142, 156, 156, 169, 169, 188, 207, 214, 214, 214, 215, 215, 226, 226, 243, 243, 243, 251, 253, 253, 256, 270, 276, 276, 276, 276, 290, 290, 297, 299, 325, 325, 333, 375, 381, 381, 381, 417, 419, 419, 481, 481, 503, 503, 513, 513, 519, 550, 550, 673, 721], "frequencies_at_zone_boundary_cm-1": {"q = (0, 1/2, 1)": [-115, -89, -71, -29, 50, 66, 95, 110, 120, 128, 146, 149, 151, 163, 173, 177, 183, 196, 196, 208, 208, 217, 220, 224, 234, 241, 249, 250, 259, 262, 264, 265, 272, 273, 282, 289, 290, 295, 305, 311, 329, 341, 374, 377, 390, 400, 414, 419, 429, 482, 494, 505, 509, 513, 515, 532, 539, 542, 669, 689], "q = (0, 0, 3/2)": [-113, -111, -111, -32, 19, 19, 104, 104, 127, 127, 128, 166, 168, 169, 169, 185, 187, 187, 190, 199, 199, 216, 216, 218, 234, 234, 245, 253, 253, 253, 265, 265, 276, 276, 276, 284, 284, 291, 302, 308, 324, 324, 392, 392, 394, 405, 413, 413, 437, 490, 490, 508, 508, 519, 519, 537, 537, 548, 653, 673], "q = (1/2, 0, 1/2)": [-97, -49, -48, 22, 47, 61, 103, 110, 117, 126, 147, 154, 162, 163, 169, 180, 186, 188, 209, 212, 218, 219, 224, 235, 237, 245, 247, 254, 256, 256, 262, 267, 270, 282, 286, 290, 291, 296, 298, 315, 319, 326, 379, 386, 390, 395, 414, 415, 420, 479, 490, 500, 506, 510, 516, 533, 537, 549, 682, 700]}, "dispersion_cm-1": {"(ζ, 0, 0)": {"ζ = 0": [-52, -52, 0, 0, 0, 22, 47, 47, 77, 142, 156, 156, 169, 169, 188, 207, 214, 214, 214, 215, 215, 226, 226, 243, 243, 243, 251, 253, 253, 256, 270, 276, 276, 276, 276, 290, 290, 297, 299, 325, 325, 333, 375, 381, 381, 381, 417, 419, 419, 481, 481, 503, 503, 513, 513, 519, 550, 550, 673, 721], "ζ = 3/4*": [-101, -84, -78, -7, 48, 60, 89, 106, 121, 135, 141, 149, 164, 168, 170, 174, 183, 193, 201, 205, 212, 216, 222, 223, 236, 239, 248, 250, 255, 259, 263, 265, 270, 277, 281, 288, 288, 296, 305, 308, 324, 330, 380, 384, 392, 401, 413, 419, 425, 486, 491, 505, 509, 512, 516, 536, 540, 543, 669, 688], "ζ = 3/2": [-115, -89, -71, -29, 50, 66, 95, 110, 120, 128, 146, 149, 151, 163, 173, 177, 183, 196, 196, 208, 208, 217, 220, 224, 234, 241, 249, 250, 259, 262, 264, 265, 272, 273, 282, 289, 290, 295, 305, 311, 329, 341, 374, 377, 390, 400, 414, 419, 429, 482, 494, 505, 509, 513, 515, 532, 539, 542, 669, 689]}, "(ζ, ζ, 0)": {"ζ = 0": [-52, -52, 0, 0, 0, 22, 47, 47, 77, 142, 156, 156, 169, 169, 188, 207, 214, 214, 214, 215, 215, 226, 226, 243, 243, 243, 251, 253, 253, 256, 270, 276, 276, 276, 276, 290, 290, 297, 299, 325, 325, 333, 375, 381, 381, 381, 417, 419, 419, 481, 481, 503, 503, 513, 513, 519, 550, 550, 673, 721], "ζ = 1/3*": [-98, -68, -58, -8, 47, 60, 83, 93, 127, 139, 141, 149, 158, 167, 174, 176, 191, 198, 200, 211, 214, 216, 226, 229, 233, 236, 250, 251, 258, 261, 264, 268, 270, 275, 282, 287, 294, 299, 301, 310, 324, 335, 376, 381, 388, 398, 413, 419, 425, 482, 492, 503, 507, 507, 515, 533, 543, 544, 674, 696], "ζ = 1/2": [-115, -89, -71, -29, 50, 66, 95, 110, 120, 128, 146, 149, 151, 163, 173, 177, 183, 196, 196, 208, 208, 217, 220, 224, 234, 241, 249, 250, 259, 262, 264, 265, 272, 273, 282, 289, 290, 295, 305, 311, 329, 341, 374, 377, 390, 400, 414, 419, 429, 482, 494, 505, 509, 513, 515, 532, 539, 542, 669, 689]}, "(0, 0, ζ)": {"ζ = 0": [-52, -52, 0, 0, 0, 22, 47, 47, 77, 142, 156, 156, 169, 169, 188, 207, 214, 214, 214, 215, 215, 226, 226, 243, 243, 243, 251, 253, 253, 256, 270, 276, 276, 276, 276, 290, 290, 297, 299, 325, 325, 333, 375, 381, 381, 381, 417, 419, 419, 481, 481, 503, 503, 513, 513, 519, 550, 550, 673, 721], "ζ = 3/4*": [-83, -83, -63, 33, 54, 54, 91, 91, 120, 143, 143, 147, 158, 158, 170, 188, 188, 197, 199, 208, 208, 221, 221, 230, 240, 240, 247, 254, 255, 255, 266, 266, 275, 276, 276, 291, 291, 295, 302, 313, 324, 324, 380, 384, 384, 399, 417, 417, 418, 487, 487, 507, 507, 516, 516, 531, 543, 543, 670, 698], "ζ = 3/2": [-113, -111, -111, -32, 19, 19, 104, 104, 127, 127, 128, 166, 168, 169, 169, 185, 187, 187, 190, 199, 199, 216, 216, 218, 234, 234, 245, 253, 253, 253, 265, 265, 276, 276, 276, 284, 284, 291, 302, 308, 324, 324, 392, 392, 394, 405, 413, 413, 437, 490, 490, 508, 508, 519, 519, 537, 537, 548, 653, 673]}}, "density_of_states": {"bin_width_cm-1": 40, "percent_of_modes": [1, 4, 3, 7, 9, 12, 15, 10, 3, 6, 5, 0, 10, 5, 0, 0, 2, 2, 0], "percent_imaginary": 5.7}, "mean_frequency_cm-1": null, "zero_point_energy_meV_per_atom": null, "vibrational_entropy_J_per_K_mol_atoms": null, "isochoric_heat_capacity_J_per_K_mol_atoms": null}, "ground_state": {"method": "r²SCAN", "program": "our DFT code", "energy_above_hull_meV_per_atom": 99, "magnetic_order": "ferromagnetic", "kind_of_order_is_decided_in_this_method": false}, "notes_on_the_results": {"notes": ["The imaginary modes weren't calculated again with more k-points, although too few can make one where the bands are steep.", "There are imaginary modes at 4 of the 4 wavevectors that were calculated. The lowest calculated mode is 115i cm⁻¹ at q = (0, 1/2, 1). It has 81% of its kinetic energy on Nb and 15% on O, and moves the atoms mostly perpendicular to c. Nb moves furthest. So in r²SCAN the crystal would distort at 0 K, but that functional can invent such a mode in a magnetic metal. In our test it gave a stable ferromagnet (hcp Co) a mode of about 250i cm⁻¹ in two codes, where PBEsol has a real one at 266 cm⁻¹.", "The sums over the modes don't count as values, since they need every mode to be real. With every imaginary mode, which is 5.7% of all, taken as a real one of the same size, the sums over the zone give a mean frequency of 287 cm⁻¹, a zero-point energy of 53.4 meV per atom, and at 298 K an entropy of 24.0 and a heat capacity of 20.8 J/(K·mol of atoms). The lowest gap in the spectrum runs from 341 to 374 cm⁻¹.", "It's calculated as a metal, without LO–TO splitting, so if the real crystal has a gap, the top of each band of modes may be too low.", "The forces are those of its calculated ferromagnetic order at 0 K.", "The remaining notes are on the crystal's structure and ground state.", "The magnetic order is undecided, since the lowest states are too close to rank with confidence."]}, "run_times": {"this_property": ["Our DFT code, r²SCAN single point, 96 runs (spin-polarised): from 17 s (20 atoms, 128 k-points) to 2.3 min (40 atoms, 64 k-points) on 16 vCPUs (AMD EPYC), summing to 2.0 h.", "phonopy, phonon spectrum and thermal properties from given force constants (20 atoms): 2 s on 4 vCPUs (Intel Xeon).", "phonopy, phonon density of states from given force constants (20 atoms): 1 s on 4 vCPUs (Intel Xeon).", "phonopy, phonon dispersion from given force constants (20 atoms): 1 s on 4 vCPUs (Intel Xeon).", "Together these used 33 vCPU-hours."]}}